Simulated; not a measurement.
{"formula": "CrTiWO6", "space_group": "P4_2nm", "property": "phonon spectrum", "method": {"name": "harmonic phonons by finite displacements in r²SCAN+U", "program": "The DFT code for the forces and phonopy 4.13 for the interpolation, with our own scripts for the force constants and sums", "known_error": "In our tests of r²SCAN on magnetic insulators, mostly with a U, the highest optical frequency at Γ, without any longitudinal shift, was typically 1% from the measured one and at worst 35% (17 crystals), and the entropy, which lacks the spins' part, up to 22% too low (4)."}, "notes": ["The force constants are from frozen waves at 6 distinct wavevectors, on a superlattice that is at least 9 Å across.", "The LO–TO splitting is from Born charges and ε∞ found by perturbation theory with PBEsol+U, on the crystal as relaxed in PBEsol+U, with a U of 2.8 eV on Cr and 6.2 eV on W, so the longitudinal modes and the highest frequency are less sure than the rest.", "On a superlattice under 10 Å across the displacements may be off by 5% or more, since it has few of the long waves on which they rest.", "The sums over the modes are given whether or not the crystal survives to each temperature, and leave out anharmonicity, thermal expansion and the spins' part.", "An instability between the calculated wavevectors could be missed, as could a weak one to a uniform strain.", "The Debye temperature is that of a Debye spectrum with the same mean frequency, and can lie far from the usual one, which rests on the sound waves.", "The dispersion's lines are in the reciprocal axes of the conventional cell, and run from Γ up to the wave that doubles the primitive cell. A point with * is interpolated, which is least sure for the lowest branches, and can make a real mode imaginary. At ζ = 0 the longitudinal modes have their shift for that direction. On a superlattice under 10 Å across, a low mode with * can be off by half or more, as one was in our test of HfVGe.", "The values leave out spin–orbit coupling.", "The remaining notes are on the crystal's structure and ground state.", "The gap in r²SCAN+U may be too narrow, but a U on Mo or W can also open a gap in a crystal that is really a metal.", "The magnetic orders were compared without spin–orbit coupling, which is strong on W, and can change which is lowest.", "r²SCAN+U can choose the wrong magnetic order, or give one to a crystal that really has none."], "values": {"has_imaginary_modes": false, "highest_frequency_cm-1": 822, "optical_frequencies_at_gamma_cm-1": [80, 80, 151, 156, 166, 166, 230, 232, 232, 256, 256, 265, 284, 284, 293, 293, 302, 317, 317, 323, 339, 339, 365, 370, 370, 390, 401, 414, 414, 428, 462, 462, 477, 477, 481, 524, 530, 531, 531, 541, 562, 562, 608, 608, 620, 638, 680, 712, 715, 791, 822], "frequencies_at_zone_boundary_cm-1": {"Z": [65, 65, 74, 74, 134, 134, 141, 141, 183, 183, 222, 222, 250, 250, 267, 267, 296, 296, 318, 318, 319, 319, 333, 333, 368, 368, 374, 374, 416, 416, 428, 428, 454, 454, 477, 477, 493, 493, 525, 525, 534, 534, 568, 568, 606, 606, 626, 626, 689, 689, 715, 715, 809, 809], "A": [72, 72, 96, 96, 152, 153, 159, 159, 228, 228, 244, 249, 249, 261, 261, 261, 277, 278, 278, 288, 302, 307, 326, 330, 335, 379, 379, 389, 397, 431, 431, 434, 436, 436, 461, 461, 487, 493, 502, 504, 504, 518, 523, 523, 577, 577, 612, 612, 686, 710, 747, 763, 796, 804], "M": [77, 77, 86, 86, 116, 116, 173, 173, 203, 203, 239, 239, 265, 265, 280, 280, 292, 292, 309, 309, 326, 326, 334, 334, 347, 347, 356, 356, 399, 399, 405, 405, 437, 437, 480, 480, 488, 488, 497, 497, 512, 512, 534, 534, 574, 574, 614, 614, 698, 698, 753, 753, 802, 802], "X": [88, 88, 134, 134, 144, 144, 186, 186, 206, 206, 210, 210, 259, 259, 270, 270, 274, 274, 312, 312, 318, 318, 336, 336, 352, 352, 372, 372, 395, 395, 417, 417, 440, 440, 481, 481, 497, 497, 527, 527, 542, 542, 567, 567, 593, 593, 628, 628, 685, 685, 742, 742, 805, 805], "R": [94, 94, 140, 140, 151, 151, 173, 173, 200, 200, 228, 228, 237, 237, 269, 269, 291, 291, 306, 306, 317, 317, 334, 334, 338, 338, 380, 380, 399, 399, 416, 416, 442, 442, 485, 485, 505, 505, 524, 524, 541, 541, 566, 566, 588, 588, 629, 629, 680, 680, 758, 758, 792, 792]}, "dispersion_cm-1": {"(ζ, 0, 0)": {"ζ = 0": [0, 0, 0, 80, 84, 151, 156, 166, 167, 230, 232, 241, 256, 265, 284, 284, 285, 293, 302, 314, 317, 323, 339, 339, 348, 365, 370, 390, 395, 401, 414, 424, 428, 462, 462, 477, 481, 494, 523, 530, 531, 541, 550, 562, 605, 608, 620, 638, 680, 712, 715, 763, 791, 822], "ζ = 1/4*": [66, 90, 102, 106, 117, 135, 175, 177, 182, 210, 217, 236, 245, 251, 263, 275, 289, 308, 311, 319, 320, 326, 333, 337, 351, 355, 365, 376, 387, 412, 413, 425, 438, 454, 467, 471, 491, 494, 523, 528, 533, 546, 556, 560, 599, 601, 629, 631, 687, 701, 719, 768, 787, 818], "ζ = 1/2": [88, 88, 134, 134, 144, 144, 186, 186, 206, 206, 210, 210, 259, 259, 270, 270, 274, 274, 312, 312, 318, 318, 336, 336, 352, 352, 372, 372, 395, 395, 417, 417, 440, 440, 481, 481, 497, 497, 527, 527, 542, 542, 567, 567, 593, 593, 628, 628, 685, 685, 742, 742, 805, 805]}, "(ζ, ζ, 0)": {"ζ = 0": [0, 0, 0, 80, 84, 151, 156, 166, 167, 230, 232, 241, 256, 265, 284, 284, 285, 293, 302, 314, 317, 323, 339, 339, 348, 365, 370, 390, 395, 401, 414, 424, 428, 462, 462, 477, 481, 494, 523, 530, 531, 541, 550, 562, 605, 608, 620, 638, 680, 712, 715, 763, 791, 822], "ζ = 1/4*": [76, 83, 85, 111, 137, 141, 165, 191, 205, 210, 225, 227, 240, 263, 271, 272, 284, 297, 302, 305, 318, 319, 330, 349, 359, 360, 362, 378, 384, 404, 413, 414, 432, 458, 473, 476, 483, 496, 515, 518, 532, 535, 537, 569, 583, 597, 612, 631, 682, 702, 733, 765, 801, 814], "ζ = 1/2": [77, 77, 86, 86, 116, 116, 173, 173, 203, 203, 239, 239, 265, 265, 280, 280, 292, 292, 309, 309, 326, 326, 334, 334, 347, 347, 356, 356, 399, 399, 405, 405, 437, 437, 480, 480, 488, 488, 497, 497, 512, 512, 534, 534, 574, 574, 614, 614, 698, 698, 753, 753, 802, 802]}, "(0, 0, ζ)": {"ζ = 0": [0, 0, 0, 80, 80, 151, 156, 166, 166, 230, 232, 232, 256, 256, 265, 284, 293, 293, 297, 317, 317, 323, 339, 339, 365, 366, 370, 370, 390, 414, 414, 428, 462, 462, 477, 477, 481, 504, 524, 531, 531, 541, 562, 562, 608, 608, 620, 634, 680, 692, 715, 717, 791, 822], "ζ = 1/4*": [39, 39, 73, 79, 79, 155, 155, 156, 163, 210, 223, 223, 256, 268, 268, 279, 287, 290, 290, 319, 319, 336, 336, 346, 348, 371, 372, 372, 402, 420, 420, 425, 459, 459, 477, 477, 485, 500, 528, 528, 528, 539, 565, 565, 607, 607, 622, 631, 683, 692, 715, 716, 797, 819], "ζ = 1/2": [65, 65, 74, 74, 134, 134, 141, 141, 183, 183, 222, 222, 250, 250, 267, 267, 296, 296, 318, 318, 319, 319, 333, 333, 368, 368, 374, 374, 416, 416, 428, 428, 454, 454, 477, 477, 493, 493, 525, 525, 534, 534, 568, 568, 606, 606, 626, 626, 689, 689, 715, 715, 809, 809]}}, "density_of_states": {"bin_width_cm-1": 50, "percent_of_modes": [0, 5, 6, 6, 9, 9, 13, 8, 8, 8, 9, 5, 4, 3, 3, 3, 2]}, "mean_frequency_cm-1": 397, "mean_frequency_by_element_cm-1": {"Cr": 317, "Ti": 284, "W": 175, "O": 466}, "debye_temperature_of_the_mean_frequency_K": 762, "widest_gap_cm-1": 38, "branch_groups": [{"branches": 48, "range_cm-1": [0, 638], "kinetic_energy_percent": {"O": 63, "W": 12, "Cr": 12, "Ti": 12}}, {"branches": 4, "range_cm-1": [676, 773], "kinetic_energy_percent": {"O": 93}}, {"branches": 2, "range_cm-1": [786, 822], "kinetic_energy_percent": {"O": 96}}], "zero_point_energy_meV_per_atom": 73.8, "vibrational_free_energy_meV_per_atom": {"50 K": 74, "100 K": 73, "200 K": 66, "298 K": 53, "600 K": -22, "1000 K": -177}, "vibrational_entropy_J_per_K_mol_atoms": {"50 K": 0.7, "100 K": 3.1, "200 K": 9.8, "298 K": 16.2, "600 K": 30.8, "1000 K": 42.8}, "isochoric_heat_capacity_J_per_K_mol_atoms": {"50 K": 1.7, "100 K": 5.9, "200 K": 13.7, "298 K": 18.2, "600 K": 22.8, "1000 K": 24.1}, "isochoric_specific_heat_at_298_K_J_per_g_K": 0.431, "mean_on_site_force_constant_N_per_m": {"Cr": 351, "Ti": 281, "W": 497, "O": 233}, "rms_displacement_along_one_axis_at_298_K_Å": {"Cr": 0.054, "Ti": 0.068, "W": 0.054, "O": 0.069}, "rms_displacement_along_one_axis_at_0_K_Å": {"Cr": 0.035, "Ti": 0.04, "W": 0.027, "O": 0.052}, "rms_displacement_by_axis_at_298_K_Å": {"Cr": {"c": 0.051, "perpendicular to c": 0.055}, "Ti": {"c": 0.066, "perpendicular to c": 0.069}, "W": {"c": 0.052, "perpendicular to c": 0.056}, "O": {"c": 0.064, "perpendicular to c": 0.071}}}, "structure": {"cell": {"a": 4.573, "c": 9.117}, "sites": [["Cr", "2a", 0, 0, 0], ["Ti", "2a", 0, 0, 0.3384], ["W", "2a", 0, 0, 0.6665], ["O", "4c", 0.196, 0.196, 0.4956], ["O", "4c", 0.1961, 0.1961, 0.833], ["O", "4c", 0.2016, 0.2016, 0.167]], "relaxed_in": "r²SCAN+U (U = 1 eV on Cr, 1.4 eV on Ti and 3 eV on W)", "starting_structure": "a calculated one from the Alexandria database"}, "ground_state": {"method": "r²SCAN+U", "program": "dft", "energy_above_hull_meV_per_atom": 6, "magnetic_order": "ferromagnetic"}, "notes_on_the_results": {"notes": ["The optical frequencies at Γ are without the shift of the longitudinal modes, which takes none above the highest.", "The zone's boundary is listed only where a wave doubles the cell. The softest mode there has 60% of its kinetic energy on W and 23% on Ti, and moves the atoms mostly perpendicular to c. Ti moves furthest.", "The forces are those of its calculated ferromagnetic order at 0 K."]}, "run_times": {"this_property": ["r²SCAN+U single point (18 atoms, 128 k-points, spin-polarised): 35 s on 4 vCPUs (Intel Xeon).", "r²SCAN+U single point, 73 runs (spin-polarised): from 23 s (18 atoms, 128 k-points) to 1.7 min (36 atoms, 64 k-points) on 16 vCPUs, summing to 64 min.", "PBEsol+U single point, 5 runs (18 atoms, spin-polarised): from 7 s (32 k-points, light settings) to 29 s (192 k-points) on 4 vCPUs (Intel Xeon), summing to 68 s.", "PBEsol+U search for the lowest filling of the orbitals, 2 runs (18 atoms, 18 k-points, spin-polarised, light settings): 7 to 37 s each on 4 vCPUs (Intel Xeon).", "PBEsol+U relaxation (18 atoms, 75 k-points, spin-polarised, 7 steps): 40 s on 4 vCPUs (AMD EPYC).", "PBEsol+U single point with band energies, 2 runs (18 atoms, 192 k-points, spin-polarised): 16 s (bands at 35 k-points) and 19 s (bands at 60 k-points) on 16 vCPUs (AMD EPYC).", "PBEsol+U single point with band energies (18 atoms, 192 k-points, bands at 7 k-points, spin-polarised): 30 s on 4 vCPUs (Intel Xeon).", "PBEsol+U DFPT permittivity and Born charges with their ground state (18 atoms, 72 k-points, further k-points of its own for the field's response, spin-polarised): 32 s on 16 vCPUs (AMD EPYC).", "phonopy, phonon spectrum and thermal properties from given force constants (18 atoms): 3 s on 4 vCPUs (AMD EPYC).", "phonopy, phonon density of states from given force constants (18 atoms): 2 s on 4 vCPUs (AMD EPYC).", "phonopy, phonon dispersion from given force constants (18 atoms): 2 s on 4 vCPUs (AMD EPYC).", "Together these used 18 vCPU-hours."]}}